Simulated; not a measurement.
{"step": "SiF* → F* + Si*", "face": "W(110)", "about": "Part of a network of reactions for the thermal atomic layer deposition of W on itself. The slab was cut from the crystal at rev-vdW-DF2's lattice (a = 3.172 Å), and is 6.7 Å thick, with its lowest 50% of atoms held. In rev-vdW-DF2's tests of this slab with Cl, CO and an adatom, a finer k-mesh than the energies' moved an energy of adsorption by up to 0.04 eV (2.1%), a wider cell (where the site was the same) by 0.010 eV (0.5%), and more held layers by 0.02 eV (0.8%), where the percentages are of those energies' mean size.", "method": "Plane-wave PAW DFT in our DFT code. rev-vdW-DF2 made the structures and vibrations, from starts that learned potentials proposed, and r²SCAN+rVV10, optB88-vdW and RPBE are single points on those structures. optB88-vdW is close kin to rev-vdW-DF2, so their agreement shows little, and RPBE has no dispersion, so it binds large fragments too weakly. A star marks what is adsorbed. Each fragment is alone in its cell on a clean face, where a film that grows is crowded and rough. Energies are electronic, with no zero-point energy unless they say so. The slab is W64, with its lowest 32 atoms held, in a cell of 1.14 nm² by 22.5 Å, with a dipole correction. Its k-mesh is 3×3 for structures and 3×3 for energies, which are extrapolated from a Gaussian smearing of 0.2 eV. Each energy had a search for lower electronic states. rev-vdW-DF2's also tested for a magnet, and the other methods have spin only where it found one. Wavenumbers are with the slab held still, so by the reduced mass the stretch of a bond to one of its atoms is too low, by up to about half where that atom is much the lighter. Reactants and products are each at their lowest found, and apart, from runs that aren't among those timed here. Atoms count as bonded within 1.22 times the sum of their covalent radii plus 0.1 Å, and hollows of different stacking aren't told apart.", "search": "The learned potential PET-MAD began 18 scans and 40 guesses with the bonds half made, and refined the lowest, which it also tried at 24 other places. Another learned potential climbed from 32 copies of the lowest tops. DFT tried 2 of the lowest paths, and a lower one may exist. Moves between sites and conformers are taken to be faster than the step. One calculator jumped between all these structures, which is the likely cause of any warning on its trajectory's energy.", "known_errors": ["Against 15 barriers of small molecules on Ru, Rh, Ir and NiAl, derived from measurements (three are those of functionals that match molecular beams, one of them RPBE), the mean absolute error was 0.41 eV (46% of the mean size) in rev-vdW-DF2, 0.50 (55%) in r²SCAN+rVV10, 0.35 (39%) in optB88-vdW and 0.16 (18%) in RPBE. On average rev-vdW-DF2 put the 7 from the gas 0.56 eV (77%) too low, the 5 splittings on the surface 0.29 eV (31%) too low and the 3 recombinations 0.28 eV (22%) too high. In rev-vdW-DF2, 29 differences between them of over 0.2 eV (0.87 on average) were 58% off, and 86% had the right sign. So rev-vdW-DF2 missed our pass mark (0.2 eV and 25%, with differences under 50% off and 85% right in sign). RPBE met it. Trends between faces are barely tested. No measured case had a halogen, a precursor or a large ligand, or was on Mo or a silicide.", "A random 162 steps were searched again on PET-MAD alone, about three times as hard and from another seed. In rev-vdW-DF2 its top was over 0.1 eV lower (about 14% of a typical barrier) in 24, and that much higher in 11. Only 10 of the lower ones were converged saddles that lead to the products, and those were at most 0.5 eV lower.", "As a test of the program alone, VASP made r²SCAN+rVV10 single points on the same structures for 1099 steps of smaller fragments without spin. Its barriers differed from our DFT code's by a mean 0.004 eV (0.6% of their mean size), and by at most 0.03."], "outcome": "The top is a saddle that was converged on DFT's forces, with a negative curvature along its mode. DFT relaxations from its two sides gave the structures before and after it. Those could stop at 0.05 eV/Å, so either may be a shelf and no true minimum.", "top_above_the_reactants_eV": {"rev-vdW-DF2": 0.96, "r²SCAN+rVV10": 1.12, "optB88-vdW": 0.95, "RPBE": 1.13, "range": "0.18 eV, 17% of their mean size (0.17 eV without RPBE)"}, "reaction_energy_eV": {"rev-vdW-DF2": 0.31, "r²SCAN+rVV10": 0.31, "optB88-vdW": 0.3, "RPBE": 0.52, "range": "0.22 eV, 61% of their mean size (0.01 eV without RPBE)", "signs": "agree"}, "rates": {"about": "By transition-state theory, at kT/h over the highest in free energy of the top and the two sides, with no tunnelling, diffusion or count of equivalent paths. Where two fragments meet, a constant is per site, and is to be multiplied by both coverages. The adsorbate's atoms vibrate harmonically on a rigid slab, with imaginary modes and those under 50 cm⁻¹ raised to that, which understates the entropy of what is loosely bound.", "°C": [200, 300, 400], "forward": {"rev-vdW-DF2_zero_point_change_to_the_top_eV": -0.03, "rev-vdW-DF2_prefactor_over_the_top_at_300_°C_per_s": "2.9e+12", "log10_rate_constant_per_s": {"rev-vdW-DF2": [2.5, 4.3, 5.5], "r²SCAN+rVV10": [0.9, 2.9, 4.4], "optB88-vdW": [2.7, 4.4, 5.6], "RPBE": [0.7, 2.8, 4.3], "range": [2.0, 1.6, 1.3], "range_without_RPBE": [1.8, 1.5, 1.2]}}, "backward": {"rev-vdW-DF2_zero_point_change_to_the_top_eV": -0.01, "rev-vdW-DF2_prefactor_over_the_top_at_300_°C_per_s": "3.7e+12", "log10_rate_constant_per_s": {"rev-vdW-DF2": [5.7, 6.9, 7.8], "r²SCAN+rVV10": [4.0, 5.5, 6.6], "optB88-vdW": [5.7, 6.9, 7.8], "RPBE": [6.2, 7.3, 8.1], "range": [2.2, 1.8, 1.5], "range_without_RPBE": [1.7, 1.4, 1.2]}}}, "in_rev-vdW-DF2": {"apart": {"SiF*": "Si to 4 W", "F*": "F to 2 W", "Si*": "Si to 4 W"}, "along_the_path": {"before": {"eV_against_the_top_on_the_structures_mesh": -0.96, "parting_F1–Si2_Å": 1.61, "bonded": "Si to 4 W"}, "top": {"eV_against_the_top_on_the_structures_mesh": 0.0, "parting_F1–Si2_Å": 2.13, "bonded": "F to 1 W; Si to 4 W"}, "after": {"eV_against_the_top_on_the_structures_mesh": -0.53, "parting_F1–Si2_Å": 3.79, "bonded": "F to 3 W; Si to 4 W"}}, "at_the_top": {"bonds_to_the_slab_Å": {"F1–W(s)": [2.07], "Si2–W(s)": [2.48, 2.48, 2.73, 2.98]}, "own_bonds_Å": {"F1–Si2": 2.13}, "bader_charge_e": -0.62, "bader_charges_e": {"F1": -0.74, "Si2": 0.12}, "work_function_eV": {"clean": 5.02, "with_it": 5.15}, "d_band_centre_of_the_bonded_atoms_when_clean_eV": 0.0, "largest_move_of_a_slab_atom_Å": 0.14, "wavenumbers_cm-1": "180i 138 148 251 309 406", "structure_Å": "F1 0.00 0.00 2.20; Si2 -1.71 1.21 1.84; W(s) 0.03 -0.02 0.14; W(s) -0.87 2.65 0.01; W(s) -2.78 -0.06 0.01; W(s) -3.64 2.58 0.03"}}, "run_times": ["a search for a fragment's poses with the learned potential PET-MAD (66 atoms): 142 s on 16 vCPUs (Intel Xeon).", "a search for a step's saddles with the learned potential PET-MAD (66 atoms): 692 s on 16 vCPUs (AMD EPYC).", "rev-vdW-DF2 search for a saddle and its ends in our DFT code, with the learned potential PET-MAD choosing the steps (66 atoms): 1,181 s on 16 vCPUs (AMD EPYC).", "rev-vdW-DF2 relaxation of a slab in our DFT code (64 atoms): 78 s on 16 vCPUs (Intel Xeon).", "rev-vdW-DF2 single point on a slab in our DFT code, with a search for lower electronic states, 3 runs (64 to 66 atoms): 35 to 558 s each on 16 vCPUs (AMD EPYC, Intel Xeon).", "r²SCAN+rVV10 single point on a slab in our DFT code, with a search for lower electronic states, 2 runs (64 to 66 atoms): 192 to 196 s each on 16 vCPUs (AMD EPYC, Intel Xeon).", "optB88-vdW single point on a slab in our DFT code, with a search for lower electronic states, 2 runs (64 to 66 atoms): 48 to 75 s each on 16 vCPUs (AMD EPYC).", "RPBE single point on a slab in our DFT code, with a search for lower electronic states, 2 runs (64 to 66 atoms): 36 to 43 s each on 16 vCPUs (AMD EPYC).", "searches for saddles and their ends with a learned potential, and not DFT (66 atoms): 8 s on one shared H100.", "rev-vdW-DF2 force constants of an adsorbate by finite differences in our DFT code (66 atoms): 590 s on 16 vCPUs (Intel Xeon)."]}